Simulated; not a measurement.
{"formula": "C3H9NOSi", "space_group": "P2_1/c", "property": "band gap", "method": {"name": "HSE06, without phonons or spin–orbit coupling, but for the values that name the coupling", "program": "dft", "known_error": "In our tests on crystals of molecules or rare-gas atoms, HSE06's gap was 2 to 4.6 eV narrower than our G₀W₀'s and 3.8 narrower than one measured band gap, though 0.3 above one edge of absorption."}, "notes": ["Coordinates of k are in the reciprocal axes of the conventional cell."], "structure": {"cell": {"a": 8.241, "b": 7.24, "c": 9.359, "beta": 93.18}, "sites": [["N", "4e", 0.214, 0.0637, 0.3419], ["H", "4e", 0.0961, 0.7056, 0.691], ["H", "4e", 0.0823, 0.5494, 0.1746], ["H", "4e", 0.1019, 0.6895, 0.0214], ["H", "4e", 0.1602, 0.1342, 0.0792], ["H", "4e", 0.1581, 0.0128, 0.9171], ["H", "4e", 0.3345, 0.1385, 0.9762], ["H", "4e", 0.3573, 0.0777, 0.6883], ["H", "4e", 0.4117, 0.7716, 0.8706], ["H", "4e", 0.4093, 0.6191, 0.6391], ["Si", "4e", 0.4655, 0.607, 0.7915], ["C", "4e", 0.0469, 0.6805, 0.1248], ["C", "4e", 0.1336, 0.1964, 0.3941], ["C", "4e", 0.2026, 0.1388, 0.9705], ["O", "4e", 0.3864, 0.0855, 0.361]], "relaxed_in": "r²SCAN+rVV10", "starting_structure": "a measured one from the Crystallography Open Database"}, "values": {"band_gap_eV": 5.83, "gap_type": "indirect", "valence_top_at": "zone-boundary point k = (0.5, 0, 0)", "conduction_bottom_at": "zone-boundary point k = (0, 0.5, 0)", "least_direct_gap_eV": 5.86, "least_direct_gap_at": "zone-boundary point k = (0, 0.5, 0)", "band_gap_with_spin_orbit_eV": 5.83}, "ground_state": {"method": "r²SCAN+rVV10", "program": "dft", "energy_above_hull_meV_per_atom": 436, "band_gap_eV": 4.71, "magnetic_order": "none"}, "notes_on_the_results": {"notes": ["Spin–orbit coupling doesn't change the gap in r²SCAN on this structure, and so is taken not to change HSE06's.", "The remaining notes are on the crystal's structure and ground state.", "Its volume ends 9% smaller than in the measured structure from which it began. The calculation leaves out thermal and zero-point expansion."]}, "run_times": {"this_property": ["HSE06 single point with band energies (60 atoms, 12 k-points, bands at 6 k-points): 28 s on 16 vCPUs (Intel Xeon).", "r²SCAN single point, 2 runs (60 atoms): 5 s (24 k-points) and 10 s (72 k-points) on 16 vCPUs (AMD EPYC).", "r²SCAN single point with band energies, 2 runs (60 atoms, 24 k-points): 5 s (bands at 10 k-points) and 16 s (bands at 54 k-points) on 16 vCPUs (AMD EPYC).", "r²SCAN+SOC single point with band energies (60 atoms, 24 k-points, with a search for the band edges over many further k-points): 15 s on 16 vCPUs (AMD EPYC).", "Together these used 21 vCPU-minutes.", "Of these, the runs added for a study of the band edges with spin–orbit coupling (methods run: r²SCAN, r²SCAN+SOC) used 14 vCPU-minutes.", "A calculation may also rest on runs that weren't added for it."]}}